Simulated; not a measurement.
{"formula": "Fe3Sn7", "space_group": "Im-3m", "property": "electric field gradients and quadrupole couplings", "method": {"name": "r²SCAN", "program": "dft", "known_error": "In our tests on 74 crystals, none a known magnet or with a U, 83 quadrupole couplings lay typically 10% from the measured ones, but small ones can be far off, and in four salts with nearly degenerate d orbitals Fe's Mössbauer splittings were mostly 1.6 to 3 times too large."}, "notes": ["The gradients are for atoms at rest. Vzz is the tensor's principal value of largest size. A site's number counts its element's sites in the structure's order.", "Spin–orbit coupling is left out, which can move the gradients at and beside Sn. In our tests it moved some heavy elements' by next to nothing, and Bi's in Bi₂Se₃ by over half.", "The remaining notes are on the crystal's structure and ground state.", "r²SCAN puts the magnetic metals Cr, Fe and Co too low in energy beside many of their compounds, so one that has been made can seem unstable, most of all where that element is among its competing phases. r²SCAN puts grey tin, the reference for Sn, about 0.1 eV per atom too far below white tin, the metal (against the real difference in Mehl et al., arXiv:2010.07168). So a metal's formation energy can be about 0.1 eV too high for each Sn atom, as our fit to measured intermetallics also finds, with a wide scatter. That changes its energy above the hull only where elemental Sn is a competing phase.", "A non-collinear magnetic order, of which none was calculated, may be lower.", "r²SCAN can give a metal moments that are too large, or that the real one lacks, and can choose the wrong order."], "caution": "Some of these results are doubtful; see the notes after them.", "structure": {"cell": {"a": 9.434}, "sites": [["Fe", "12e", 0.363, 0, 0], ["Sn", "12d", 0.25, 0, 0.5], ["Sn", "16f", 0.1623, 0.1623, 0.1623]], "relaxed_in": "r²SCAN", "starting_structure": "a calculated one from the Alexandria database"}, "values": {"sites": {"Fe": {"Vzz_1e21_V_per_m2": -1.62, "asymmetry": 0.0, "Vzz_axis": "along ⟨100⟩ (towards a neighbouring Fe)"}, "Sn1": {"Vzz_1e21_V_per_m2": -21.5, "asymmetry": 0.05}, "Sn2": {"Vzz_1e21_V_per_m2": 1.75, "asymmetry": 0.86}}}, "ground_state": {"method": "r²SCAN", "program": "dft", "energy_above_hull_meV_per_atom": 228, "magnetic_order": "antiferromagnetic"}, "notes_on_the_results": {"notes": ["Among the atoms of Fe, Vzz lies along 3 different directions.", "By Löwdin's projections, Fe's d orbitals hold 6.82 electrons, and dxy + dx²−y² − (dxz + dyz)/2 − dz² is −0.01, with z along the axis of Vzz. These counts move charge from anions to cations, so they compare only between sites with like neighbours, and to about 0.03 electron. A positive imbalance makes Vzz more positive, but uneven p orbitals, which aren't counted, often outweigh it.", "At Sn1 and Sn2, a coarser mesh of k-points may change the gradient by up to a quarter, or by 0.04 × 10²¹ V/m² where it is small.", "The gradients are those of the magnetic state, whose order, uneven filling of the orbitals or slight distortion can give a site a gradient or an asymmetry that the structure's symmetry forbids. Where it makes a site's atoms differ, the largest is given. Vzz runs from −1.62 to −0.91 at Fe and from −21.5 to −19.8 at Sn1.", "Where the asymmetry is near 1, Vzz's sign and axis say little.", "The remaining notes are on the crystal's structure and ground state.", "In its magnetic order, a distortion strains the crystal by up to 0.3% and shifts atoms by up to 0.02 Å, which is averaged out in the structure that is given."]}, "run_times": {"this_property": ["r²SCAN single point with electric field gradients, 2 runs (40 atoms, spin-polarised): 2.5 min (72 k-points) and 4.4 min (128 k-points) on 16 vCPUs (AMD EPYC).", "r²SCAN single point (40 atoms, 108 k-points, spin-polarised): 4.6 min on 16 vCPUs (AMD EPYC).", "Together these used 3.1 vCPU-hours."]}}